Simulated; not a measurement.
{"formula": "PdZrTe2", "space_group": "P3m1", "property": "band gap under pressure", "method": {"name": "r²SCAN+rVV10, from cells of slightly less and more volume with the shape and atoms relaxed, at 0 K", "program": "dft", "known_error": "In our tests of r²SCAN on nine mostly stiff crystals without moments, the gap's dE/d ln V was on average 1.0 eV from the measured one and its dE/dP 7 meV per GPa, though a soft crystal's error per GPa can be many times that."}, "notes": ["Its molecules, chains or layers are only weakly bound to one another, so the modulus, and any slope per GPa, is rough.", "The slopes leave out spin–orbit coupling, which can change them.", "The remaining notes are on the crystal's structure and ground state.", "Without spin–orbit coupling, a narrow gap in r²SCAN+rVV10 of a compound of Sb, Te, Hg or Tl can be too wide as well as too narrow."], "caution": "Some of these results are doubtful; see the notes after them.", "structure": {"cell": {"a": 4.295, "c": 7.012}, "sites": [["Pd", "1a", 0, 0, 0], ["Zr", "1b", "1/3", "2/3", 0.1533], ["Te", "1a", 0, 0, 0.3862], ["Te", "1c", "2/3", "1/3", 0.8443]], "relaxed_in": "r²SCAN+rVV10", "starting_structure": "a guess, made by putting other elements into another crystal's structure, and relaxing or resizing it with learned potentials"}, "values": {"gap_slope_with_pressure_meV_per_GPa": -70.2, "gap_slope_with_log_volume_eV": 2.14, "least_direct_gap_slope_with_log_volume_eV": 0.68, "hydrostatic_bulk_modulus_GPa": 30.5}, "ground_state": {"method": "r²SCAN+rVV10", "program": "dft", "energy_above_hull_meV_per_atom": 0, "band_gap_eV": 0.18, "band_gap_with_spin_orbit_eV": 0.14, "magnetic_order": "none"}, "notes_on_the_results": {"notes": ["With 1% less and more volume (steps of 0.01 in ln V), and the shape and atoms relaxed, the pressure changes by +0.33 and −0.29 GPa, which is a bulk modulus of 30.5 GPa. Each 1% of volume changes a by 0.12% and c by 0.77%.", "The r²SCAN+rVV10 gap changes by −22 meV when squeezed and by +21 meV when stretched, so dE/d ln V is 2.14 eV and dE/dP is −70.2 meV per GPa.", "The least direct gap changes by −7 meV when squeezed and by +7 meV when stretched, so its dE/d ln V is 0.68 eV and its dE/dP is −22.4 meV per GPa.", "A slope of under 1 eV in the volume is within the method's error, so even its sign is unsure.", "The remaining notes are on the crystal's structure and ground state.", "The crystal's relaxation began in space group Cm with 4 atoms in the primitive cell, and ended within 0.03 Å of the higher symmetry of space group P3m1.", "Learned potentials relaxed some other structures of this formula and put them higher, and DFT didn't calculate them, so one may still be lower."]}, "run_times": {"this_property": ["r²SCAN+rVV10 relaxation in a fixed cell, 7 runs (4 atoms, 360 k-points): from 7 s (1 step) to 20 s (5 steps) on 16 vCPUs (Intel Xeon), summing to 96 s.", "r²SCAN+rVV10 single point with band energies, 3 runs (4 atoms, bands at 282 k-points): from 20 s (180 k-points) to 37 s (196 k-points) on 4 vCPUs (Intel Xeon), summing to 77 s.", "Together these used 31 vCPU-minutes."]}}